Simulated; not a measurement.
{"material": "amorphous Si₄₁Al₃₈Ca₂₁ oxide", "nominal_atomic_percent": {"Al": 14.62, "Ca": 8.08, "O": 61.54, "Si": 15.77}, "how_its_cells_were_made": "The learned potential PET-MAD-S 1.6 cooled 6 melts of about 98 atoms (starting temperature 3600 to 4300 K) at 80 to 95 K/ps, with its pressure corrected to DFT's, to 45% of their starting temperature, and then to 300 K in a few ps. VASP, in r²SCAN+rVV10 without spin, then relaxed each glass's atoms and volume at 0 K. Springs kept the hot anions from pairing. So fast a quench leaves more disorder than a real glass has, and the composition may really crystallise or unmix.", "cell": "Number 1 of 6. One cell's values scatter about the glass's.", "atoms_in_the_cell": {"Al": 14, "Ca": 8, "O": 61, "Si": 16}, "structure": {"method": "A learned potential's quench, last relaxed in r²SCAN+rVV10 by our DFT code.", "cubic_cell_side_angstrom": 10.93, "positions_angstrom": {"Al": [[2.46, 6.25, 7.03], [2.83, 8.74, 2.94], [2.81, 9.28, 8.52], [7.98, 10.58, 0.8], [9.91, 9.18, 5.79], [1.07, 3.57, 8.25], [4.39, 3.12, 3.12], [3.12, 5.41, 4.19], [6.92, 8.75, 6.24], [8.8, 0.02, 3.25], [8.59, 5.54, 9.4], [7.16, 1.43, 9.81], [2.03, 1.05, 1.93], [3.75, 0.31, 3.74]], "Ca": [[10.58, 5.77, 4.66], [10.02, 1.92, 0.05], [1.9, 4.44, 0.3], [6.36, 1.66, 5.93], [0.81, 0.34, 4.77], [8.71, 9.17, 9.12], [6.01, 7.77, 10.57], [7.09, 6.51, 3.66]], "O": [[4.13, 2.54, 7.09], [4.51, 9.53, 2.95], [2.05, 6.06, 5.39], [1.49, 4.61, 3.33], [10.91, 7.71, 5.56], [1.65, 10.35, 9.28], [2.3, 8.86, 4.66], [2.64, 3.86, 9.07], [3.3, 6.93, 3.04], [6.12, 7.28, 6.67], [6.34, 4.66, 6.72], [6.04, 0.95, 8.6], [0.13, 4.42, 9.66], [0.55, 9.84, 6.45], [6.76, 1.35, 0.7], [8.57, 8.88, 6.8], [1.26, 6.69, 10.34], [2.21, 8.05, 7.28], [4.88, 5.81, 4.82], [3.6, 3.53, 4.69], [8.81, 4.82, 7.85], [2.26, 10.56, 2.9], [8.33, 1.41, 4.2], [9.77, 9.96, 4.25], [0.9, 1.93, 2.93], [3.41, 8.23, 9.8], [1.67, 3.19, 6.59], [6.39, 9.19, 8.85], [2.2, 8.45, 1.28], [9.82, 6.87, 9.18], [9.1, 5.69, 2.74], [4.08, 10.17, 7.85], [8.19, 3.15, 5.97], [7.63, 3.11, 9.69], [6.81, 5.67, 9.65], [8.4, 5.75, 5.38], [10.35, 1.53, 5.94], [2.94, 1.13, 5.17], [3.62, 1.69, 2.47], [3.34, 1.47, 9.41], [10.15, 3.48, 4.17], [8.96, 5.19, 0.12], [6.08, 3.94, 0.7], [10.75, 3.87, 1.55], [5.13, 3.55, 9.31], [1.48, 1.29, 0.32], [1.02, 5.64, 7.83], [9.38, 0.35, 1.64], [3.96, 4.66, 2.43], [6.33, 10.38, 6.57], [5.72, 6.76, 1.79], [4.06, 5.77, 7.39], [7.21, 10.33, 2.56], [8.53, 0.39, 10.05], [5.44, 0.35, 4.28], [7.76, 8.97, 0.23], [0.69, 1.94, 8.95], [3.46, 6.23, 0.49], [8.38, 3.21, 1.71], [6.08, 2.83, 3.02], [6.67, 8.74, 4.46]], "Si": [[7.97, 4.71, 6.5], [9.32, 2.34, 5.1], [6.0, 9.91, 3.56], [6.41, 4.14, 10.04], [0.26, 6.01, 9.22], [2.99, 2.59, 5.9], [4.26, 6.19, 1.94], [5.32, 5.92, 6.39], [3.85, 2.85, 8.69], [0.42, 3.45, 3.06], [6.82, 2.76, 1.58], [2.53, 7.54, 0.03], [9.21, 4.64, 1.57], [1.37, 8.51, 5.91], [1.8, 0.97, 9.64], [5.66, 10.37, 8.06]]}}, "density": {"method": "The volume that VASP's r²SCAN+rVV10 gave after the learned potential's quench.", "known_error": "It was 4% from the measured density (root mean square) in 45 oxide glasses and dense films.", "g_per_cm3": 2.7}, "thermal_conductivity": {"method": "Calculated by the harmonic theory of Allen and Feldman, in r²SCAN+rVV10 without spin, by our plane-wave PAW DFT code. That relaxed the cell's atoms again at its volume, to 0.003 eV/Å, and found its force constants by perturbation theory, at 500 eV and Γ. They were interpolated to 4×4×4 wavevectors, with the long-ranged forces of the Born charges. A mode's diffusivity sums its couplings to the others by the heat flux, and we gave that sum's delta function a Gaussian's standard deviation of 1.4 meV, which is four spacings of the lower half of the modes. The modes have Bose–Einstein statistics, and the structure is frozen at every temperature. Anharmonicity, the long free paths of sound waves, any electrons' heat and a film's interfaces are left out.", "known_error": "It usually reads low, and it failed its check on films. For about 55 bulk oxide glasses at room temperature, it gave a median 0.8 of the measured value, and 0.65 to 1.1 for eight in ten. About a quarter of those were measured as diffusivities, which we multiplied by our own heat capacities. For 19 oxide and nitride films the median was 0.8 too, but that range was 0.5 to 1.6, and it predicted the changes between one laboratory's films no better than assuming none. In–Zn and In–Ga–Zn oxides read 0.45 to 0.75, and no oxide of Hf or Zr could be checked. Other temperatures are nearly unchecked, and the cold values can be much lower still, as Si₃N₄'s was at 100 K.", "at_300_k_w_per_m_k": 0.931, "along_x_y_and_z_at_300_k_w_per_m_k": [0.89, 0.884, 1.02], "by_temperature_w_per_m_k": {"100 K": 0.456, "150 K": 0.644, "200 K": 0.773, "250 K": 0.865, "300 K": 0.931, "400 K": 1.02, "500 K": 1.07, "600 K": 1.11}}, "dielectric_response": {"method": "Perturbation theory in r²SCAN+rVV10 by our DFT code, on a shifted 2×2×2 mesh, with the ions' part from the harmonic modes at Γ. One soft mode can dominate that part in a cell.", "known_error": "These weren't themselves checked against measurements. In 356 oxide cells both constants were a median 2% above those of a method in VASP, whose static constant erred by about 25% against measured oxides. That one was 1.6 to 1.8 times too high for five of nine films with much La or Zr, and only 0.4 to 0.6 of the four highest measured constants, those of Nb₂O₅, SrTa₂O₆, LaLuO₃ and a bismuth borate.", "electronic_dielectric_constant": 2.54, "static_dielectric_constant": 7.04, "mean_born_charges_e": {"Al": 2.68, "Ca": 2.37, "O": -1.73, "Si": 3.06}}, "run_times": ["r²SCAN+rVV10 relaxation, perturbation theory with a field and Allen–Feldman sums in our DFT code (99 atoms): 346 s on 16 vCPUs (AMD EPYC)."]}